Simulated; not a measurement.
{"formula": "MgCr6P4", "space_group": "P-6m2", "property": "magnetocrystalline anisotropy and orbital moments", "method": {"name": "r²SCAN with spin–orbit coupling, in the projected form, by second variation, summed by tetrahedra, without the spins' canting", "program": "dft", "known_error": "On 20 ferromagnetic metals in our tests, given their measured structures and orders, it had the measured easy direction for 16 and the anisotropy constant within a factor of two for 10, but another order can reverse its sign. r²SCAN has no unique form for spins that can tilt. On 60 random magnets with small cells, in the DFT code but with smearing, older PAW data and coarser k-meshes, the spin–orbit part in its multicollinear form, which we trust less, differed from the projected form's by a median of 21%, and had the other sign for 6."}, "notes": ["These values belong to the calculated collinear order, which may well not be the real one, and another order would have others.", "The anisotropy is for 0 K, and includes the dipolar energy. We haven't tested the orbital moments against measurements.", "The remaining notes are on the crystal's structure and ground state.", "r²SCAN puts the magnetic metals Cr, Fe and Co too low in energy beside many of their compounds, so one that has been made can seem unstable, most of all where that element is among its competing phases.", "r²SCAN can give a metal moments that are too large, or that the real one lacks, and can choose the wrong order.", "r²SCAN's large moments on Cr made several metals' volumes over 5% too large in our tests."], "caution": "The crystal's structure or ground state is in some doubt; see the notes after the results.", "structure": {"cell": {"a": 7.097, "c": 3.498}, "sites": [["Mg", "1a", 0, 0, 0], ["Cr", "3j", 0.5397, 0.4603, 0], ["Cr", "3k", 0.2052, 0.7948, 0.5], ["P", "1c", "1/3", "2/3", 0], ["P", "3k", 0.8244, 0.1756, 0.5]], "relaxed_in": "r²SCAN", "starting_structure": "a calculated one from the Open Quantum Materials Database"}, "values": {"anisotropy_constant_MJ_per_m3": 0.24, "anisotropy_energy_meV_per_magnetic_atom": 0.038, "easy_axis": "c", "hard_axis": "[120]", "direction_is_clear_of_the_k_point_error": true, "orbital_moments_μB": {"spins along c": {"Cr1": -0.008, "Cr2": -0.006}, "spins along a": {"Cr1": -0.014, "Cr2": -0.003}}}, "ground_state": {"method": "r²SCAN", "program": "dft", "energy_above_hull_meV_per_atom": 14, "magnetic_order": "antiferromagnetic"}, "notes_on_the_results": {"notes": ["In the calculated order, spins are opposed in 2/3 of the Cr1–Cr1 pairs at 2.70 Å and in none of the Cr2–Cr2 pairs at 2.73 Å. An element's sites are numbered as they come in the structure. The real crystal's pattern can be another.", "Spin–orbit coupling is added to the collinear state by second variation. In r²SCAN the spin moments within atomic spheres are Cr1 ±2.79 and ±2.66; Cr2 ±2.29 and ±2.16; P1 ±0.06; P2 ±0.08 and 0.00 μB.", "The easiest direction is c. Spins along a cost 0.0378 meV per magnetic atom more, and along [120], the hardest, 0.0704. The barrier between the first two is K = 0.238 MJ/m³, to within about 0.015 from the k-points and how they are summed. The order has less symmetry than the crystal, and this is for the domain whose spins are reversed by the shortest step along [110] and kept by that along a.", "In meV per magnetic atom, the energy along a less that along c is made of +0.043 from spin–orbit coupling in second variation with smearing, −0.005 from removing the smearing and +0.000 from the dipolar fields between the atoms (without a sample's shape). Half the change in each element's spin–orbit energy is Mg +0.000, Cr +0.039, P +0.003. That splits what two elements cause together equally between them, and would add up to the first part if second order were exact.", "Orbital moments are means over a site's atoms, projected on orthogonalised (Löwdin) atomic orbitals, in second variation, and positive where parallel to the atom's spin.", "The dipolar part is summed over the spin density of the run without spin–orbit coupling. It leaves out each atom's field on itself, taking an atom to be all the points that lie nearest to it. With touching spheres as the atoms, it would be +0.0001 meV per magnetic atom, in place of −0.0002.", "In its projected form, r²SCAN sees the spin density only along the direction that is being tested, so a tilt of the spins away from that direction has no exchange field. Symmetry lets the spins cant when they lie along some of these directions. The projected form leaves out the energy of that canting, which can exceed the whole anisotropy, and reverse its sign.", "The finest k-mesh has 1,296 points. The directions' energies are summed on it by tetrahedra, which have no smearing but converge more slowly with the k-mesh. The density, the spin and orbital moments and the elements' shares have a Gaussian smearing of 0.1 eV. The PAW data and the cutoff, of 528 eV, are the defaults of the DFT code.", "The remaining notes are on the crystal's structure and ground state.", "A non-collinear magnetic order, of which none was calculated, is likely to be lower.", "In its magnetic order, a distortion strains the crystal by up to 0.5% and shifts atoms by up to 0.08 Å, which is averaged out in the structure that is given."]}, "run_times": {"this_property": ["r²SCAN single point (22 atoms, 162 k-points, spin-polarised): 45 s on 8 vCPUs (Intel Xeon).", "NumPy and SciPy, dipolar sum over the spin density: 7 s on 8 vCPUs (Intel Xeon).", "r²SCAN single point with force-theorem magnetic anisotropy, continued from the converged state (22 atoms, 162 k-points, 1,296-point k-mesh for the non-self-consistent bands, spin-polarised): 11 min on 8 vCPUs (Intel Xeon).", "Together these used 99 vCPU-minutes."]}}